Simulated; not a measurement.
{"fragment": "Si3H8", "formula": "Si3H8", "covered_by": "PF3*, 7 in the cell, or 4.4 a nm²", "face": "IrSi(011)", "about": "Part of a network of reactions for the thermal atomic layer deposition of IrSi on itself. The slab was cut from the crystal at rev-vdW-DF2's lattice (a = 5.556, b = 3.295, c = 6.265 Å), and is 7.4 Å thick, with its lowest 50% of atoms held and Si outermost. In rev-vdW-DF2 it had the lowest surface energy, by only 1 to 3%, of 38 endings of 9 low-index faces that aren't polar, each in its smallest cell, at chemical potentials midway between those of the film's equilibria with its two neighbouring solids. In rev-vdW-DF2's tests of this slab with Cl, CO and an adatom, a finer k-mesh than the energies' moved an energy of adsorption by up to 0.03 eV (1.6%), and more held layers by 0.07 eV (4.1%), where the percentages are of those energies' mean size.", "method": "Plane-wave PAW DFT in our DFT code. rev-vdW-DF2 made the structures and vibrations, from starts that learned potentials proposed, and r²SCAN+rVV10, optB88-vdW and RPBE are single points on those structures. optB88-vdW is close kin to rev-vdW-DF2, so their agreement shows little. RPBE has no dispersion, so it binds large fragments too weakly, to the slab and to each other. A star marks what is adsorbed. Energies are electronic, with no zero-point energy unless they say so. PET-MAD ran with D3 dispersion. The slab is Ir48Si48, with its lowest 48 atoms held, in a cell of 1.57 nm² by 27.5 Å, with a dipole correction. Its k-mesh is 2×2 shifted for structures and 2×2 shifted for energies, which are extrapolated from a Gaussian smearing of 0.2 eV. Each energy had a search for lower electronic states. rev-vdW-DF2's also tested for a magnet, and the other methods have spin only where it found one. In a bond or a structure the slab's atoms are marked (s) and the layer's (l), and z is from the slab's highest atom under the layer alone. Atoms count as bonded within 1.22 times the sum of their covalent radii plus 0.1 Å, and hollows of different stacking aren't told apart. Wavenumbers are with the slab held still, so by the reduced mass the stretch of a bond to one of its atoms is too low, by up to about half where that atom is much the lighter. The layer is held still too, so the stretch of a heavy atom's bond to one of its light atoms can be several times too low. The layer's copies are spectators, and whatever the equation names is added to them. Every structure has that same count, which stay whole on the slab but are arranged anew, and its energy is taken against the layer alone, as its own search arranged it, which needn't be the lowest way. What is added can squeeze the spectators into the rest of a small cell, which can cost more than on a wide face at this coverage. Only a metal atom that is added, bare or in a complex, may bond to spectators, and not if one of its ligands is their like. Any other bond to one counts as another species, and so as another step. Whether such a layer would form, or last at a process's temperature, isn't tested here.", "the_layer_alone_in_rev-vdW-DF2": {"copies_by_their_bonds": {"P to 1 Ir": 7}}, "known_errors": ["Against 9 binding energies of H, O and small molecules on Ru, Rh and Ir, derived from measurements, the mean absolute error was 0.33 eV (29% of the mean size) in rev-vdW-DF2, 0.49 (43%) in r²SCAN+rVV10, 0.33 (29%) in optB88-vdW and 0.29 (25%) in RPBE. In rev-vdW-DF2, all of them were too strong. RPBE's error is mostly that of NH₃ and two alkanes, which it binds too weakly or not at all. In rev-vdW-DF2, 7 differences between them of over 0.2 eV (0.61 on average) were 25% off, and 100% had the right sign. So rev-vdW-DF2 missed our pass mark (0.2 eV and 25%, with differences under 50% off and 85% right in sign). Trends between faces are barely tested. No measured case had a halogen, a precursor or a large ligand, or was on Mo or a compound.", "That check is of clean faces. Among spectators only two values were checked, water's binding among O on Ru and CO's barrier to burning among O on Rh (with 0.44 of a layer, against the measured 0.5), and the mean absolute error was 0.18 eV (20% of the mean size) in rev-vdW-DF2, 0.33 (37%) in r²SCAN+rVV10, 0.18 (21%) in optB88-vdW and 0.27 (30%) in RPBE. These are too few for a pass.", "A lower arrangement may exist. A fragment that is no step's reactant has seldom had such a start.", "Of 161 random states and tops on covered faces, a search twice as long from another seed found one lower by over 0.1 eV for 29 (18%), by 1.12 eV at most, and only a higher one for 25. It found one for 1 of the 2 that had none.", "In 14 random cases with no spin in the narrower cells, VASP's r²SCAN+rVV10 gave the saddles' heights over their two ends within 0.008 eV of this program's on average (1.0% of their mean size), and 0.04 eV at worst."], "search": "The learned potential PET-MAD relaxed 56 starts, and then 32 changes to the lowest. The starts brought the free molecule down onto the layer or into a hole in it, or took its poses from the clean face, so a lower form may lie behind a barrier. Some were set aside, as a spectator broke up (10 starts); a spectator rose out of contact with the slab (2 starts); it broke up (2 starts). Another learned potential relaxed the lowest again. DFT relaxed 5 of the proposed structures.", "reaction": "Si3H8(g) → Si3H8*", "its_energy_eV": {"covered": {"rev-vdW-DF2": -0.4, "r²SCAN+rVV10": -0.42, "optB88-vdW": -0.58, "RPBE": 0.2, "range": "0.78 eV, 195% of their mean size (0.18 eV without RPBE)", "signs": "differ, but only by RPBE's"}, "clean": {"rev-vdW-DF2": -0.59, "r²SCAN+rVV10": -0.7, "optB88-vdW": -0.63, "RPBE": 0.42}}, "rise_from_the_clean_face_eV": {"rev-vdW-DF2": 0.2, "r²SCAN+rVV10": 0.27, "optB88-vdW": 0.05, "RPBE": -0.22, "range": "0.49 eV, 265% of their mean size (0.22 eV without RPBE)", "signs": "differ, but only by RPBE's"}, "in_rev-vdW-DF2": {"bonded": "it lies clear of the slab", "bonded_on_the_clean_face": "H to 1 Ir", "bonds_to_the_slab_Å": "none, and the nearest contact is 3.48 Å", "own_bonds_Å": {"Si1–H2": 1.49, "Si1–H3": 1.49, "Si1–H4": 1.49, "Si1–Si5": 2.35, "Si5–H6": 1.5, "Si5–H7": 1.5, "Si5–Si8": 2.35, "Si8–H9": 1.49, "Si8–H10": 1.49, "Si8–H11": 1.49}, "bader_charge_e": 0.05, "bader_charges_e": {"Si1": 1.95, "Si5": 1.27, "Si8": 1.95}, "work_function_eV": {"the_layer_alone": 5.32, "with_it": 5.36}, "wavenumbers_cm-1": "27 40 47 51 74 84 109 148 158 333 380 414 421 454 551 578 691 694 846 861 897 917 919 924 927 2108 2134 2144 2148 2154 2160 2161 2162", "to_the_nearest_spectators_Å": ["Si8–F(l) 3.30", "Si5–F(l) 3.35", "Si1–F(l) 3.46"], "structure_Å": "Si1 0.00 0.00 5.65; H2 0.35 -0.27 7.08; H3 -1.32 0.71 5.62; H4 1.04 0.90 5.07; Si5 -0.14 -2.04 4.50; H6 1.23 -2.65 4.43; H7 -0.61 -1.82 3.09; Si8 -1.57 -3.49 5.66; H9 -1.70 -4.82 4.99; H10 -1.01 -3.70 7.03; H11 -2.93 -2.88 5.80; F(l) -3.32 -3.36 2.87; F(l) 0.34 -4.55 2.35; F(l) -1.26 1.02 2.60"}, "notes": ["Si3H8* is bound differently on the clean face (H to 1 Ir), so the two faces' values are of unlike states."], "doubts": ["Some of these results are doubtful; see the notes after them."], "notes_on_the_results": {"doubts": ["In rev-vdW-DF2 3 of 5 starts of Si3H8* on the clean face didn't stay as they were. The lowest of those became SiH3SiH2SiH2* + H*, 0.68 eV below the given state, which may be short-lived.", "On PET-MAD 49 of 112 starts of Si3H8* on the clean face broke up, so it may split as it lands. Its state is only the lowest that stayed whole."]}, "run_times": ["a search for a fragment's layers with the learned potential PET-MAD (144 atoms): 4,819 s on 16 vCPUs (AMD EPYC).", "anneals by molecular dynamics, and relaxations with a learned potential, and not DFT (124 atoms): 102 s on one shared H100.", "relaxations with a learned potential, and not DFT, 2 runs (124 to 135 atoms): 2 s each on one shared H100.", "rev-vdW-DF2 relaxation of a slab in our DFT code, 9 runs (124 to 135 atoms): 164 to 812 s each on 16 vCPUs (AMD EPYC, Intel Xeon).", "rev-vdW-DF2 single point on a slab in our DFT code, with a search for lower electronic states, 4 runs (124 to 135 atoms): 40 to 1,029 s each on 16 vCPUs (AMD EPYC, Intel Xeon).", "a search for a fragment's poses with the learned potential PET-MAD (107 atoms): 722 s on 16 vCPUs (AMD EPYC).", "a search for a fragment's poses among spectators with the learned potential PET-MAD (135 atoms): 664 s on 16 vCPUs (Intel Xeon).", "r²SCAN+rVV10 single point on a slab in our DFT code, with a search for lower electronic states, 2 runs (124 to 135 atoms): 202 to 326 s each on 16 vCPUs (AMD EPYC, Intel Xeon).", "optB88-vdW single point on a slab in our DFT code, with a search for lower electronic states, 2 runs (124 to 135 atoms): 51 to 123 s each on 16 vCPUs (AMD EPYC, Intel Xeon).", "RPBE single point on a slab in our DFT code, with a search for lower electronic states, 2 runs (124 to 135 atoms): 69 to 89 s each on 16 vCPUs (Intel Xeon).", "rev-vdW-DF2 force constants of an adsorbate by finite differences in our DFT code, 2 runs (135 atoms): 1,073 to 1,121 s each on 16 vCPUs (Intel Xeon)."]}